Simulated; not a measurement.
{"formula": "LaCrGe3", "space_group": "P6_3/mmc", "property": "vacancy", "of": {"defect": "La vacancy", "charge": 0}, "method": {"name": "r²SCAN supercell, relaxed in a fixed cell", "program": "dft", "known_error": "In 25 pure metals the vacancy's energy was 0.3 eV from the measured one on average and up to 1.1 eV off; no alloy or metallic compound was checked, and of magnetic compounds only two oxides, whose O vacancies were 0.3 and 0.9 eV too high."}, "notes": ["It is in an antiferromagnetic supercell of 60 atoms that repeats every 10.7 Å.", "In the compound the chemical potential of La is at most its element's, and wherever it is lower, the vacancy costs less by as much.", "The remaining notes are on the crystal's structure and ground state.", "r²SCAN puts the magnetic metals Cr, Fe and Co too low in energy beside many of their compounds, so one that has been made can seem unstable, most of all where that element is among its competing phases.", "r²SCAN can give a metal moments that are too large, or that the real one lacks, and can choose the wrong order."], "caution": "The crystal's structure or ground state is in some doubt; see the notes after the results.", "values": {"formation_energy_with_its_atom_put_in_its_element_eV": 3.01, "the_same_with_no_atom_moved_eV": 3.51, "element_as": "double hcp La (space group P6_3/mmc)", "change_of_net_moment_muB": 0.1}, "structure": {"cell": {"a": 6.2, "c": 5.946}, "sites": [["La", "2c", "1/3", "2/3", 0.25], ["Cr", "2a", 0, 0, 0], ["Ge", "6h", 0.8045, 0.609, 0.25]], "relaxed_in": "r²SCAN", "starting_structure": "a measured one from the Crystallography Open Database"}, "ground_state": {"method": "r²SCAN", "program": "dft", "energy_above_hull_meV_per_atom": 4, "magnetic_order": "antiferromagnetic"}, "notes_on_the_results": {"notes": ["A magnetic order or a slight distortion makes its La atoms unlike, and this is the cheapest that was calculated.", "Relaxing moves the nearest atoms: 12 Ge by 0.13 Å inwards on average.", "A learned potential (PET-OMat) gave DFT its first guesses, and found no other low minimum by pushing the atoms around this vacancy. Also relaxed: another La, 0.22 eV higher (its largest move is Ge's 0.17 Å). That comparison is only on the relaxation's coarser k-points.", "The remaining notes are on the crystal's structure and ground state.", "In its magnetic order, a distortion shifts atoms by up to 0.01 Å, which is averaged out in the structure that is given."]}, "run_times": {"this_property": ["The learned potential PET-OMat, relaxations of a supercell with a vacancy (59 atoms, 2 defect positions): 25 s on 16 vCPUs (Intel Xeon).", "r²SCAN relaxation in a fixed cell, 3 runs (3×3×3 k-mesh, spin-polarised): from 92 s (60 atoms, 4 steps) to 1.8 min (59 atoms, 4 steps) on 16 vCPUs (AMD EPYC), summing to 4.9 min.", "r²SCAN single point, 4 runs (spin-polarised): from 59 s (20 atoms, 540 k-points) to 6.8 min (59 atoms, 180 k-points) on 16 vCPUs (AMD EPYC), summing to 10 min.", "r²SCAN single point (20 atoms, 81 k-points, spin-polarised): 30 s on 4 vCPUs (AMD EPYC).", "Together these used 4.1 vCPU-hours.", "Its runs, timed or not, include those on the perfect crystal, but not any shared ones behind its element's energy."]}}